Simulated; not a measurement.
{"material": "amorphous Si₄₄C₂₆H₂₄O₆ at 2.116 g/cm³", "family": "covalent amorphous films", "design": {"base": "Si", "second": "C", "second_percent": 26, "third": "O", "third_percent": 6, "fourth": "H", "fourth_percent": 24, "packing": 90}, "nominal_atomic_percent": {"C": 26.0, "H": 24.0, "O": 6.0, "Si": 44.0}, "method": "One cell of this glass, which learned potentials quenched from the melt and DFT then relaxed. One cell's values scatter about the glass's. Springs hindered gas molecules from forming while it was hot, and O from bonding to C or H. The density is an input. So fast a quench leaves far more dangling bonds than a real film has, and the composition may really crystallise or unmix. VASP then calculated the cells in r²SCAN+rVV10 at one k-point, without spin. A cell counts as relaxed if no force is over 0.15 eV/Å. A learned potential proposes how the ions follow a strain or a field, and directions in which it slides are pinned. That can leave one cell's modulus a fifth too high. The moduli are Voigt's averages, an upper bound. Neighbours are counted within 0.4 Å of the sum of their covalent radii but not across four-membered rings, and their means are over the atoms other than hydrogen. The mean bond length averages each kind of bond's median, and leaves out bonds to hydrogen. The formation energy is from the elements' crystals and molecules, whose runs had their own cutoff and k-meshes, with no correction. The electrons' responses are plain r²SCAN's. The spectrum is of independent electrons on a finer mesh, with the empty bands raised by HSE06's shift. The index is at 633 nm, from ε∞ in a finite field, with that spectrum's dispersion. A defect's absorption can pull a cell's index below √ε∞.", "check_against_measurements": {"summary": "Against measurements on deposited films, at their measured densities, this method's mean error, and its root-mean-square error in a change, were: Young's modulus 15% high and 31% (9 cases, and 4 with no value); index 31% high and 76% (10 cases, and 7 with no value); dielectric constant κ 4% low and 23% (13 cases, and 1 with no value). Over amorphous materials of all sorts, they were 1% high and 2% for 50 bond lengths, and 1% high and 13% for 53 coordination numbers. The index did no better than predicting no change. No formation energy or thermal conductivity was compared.", "properties": {"Young's modulus": {"bar": "missed, with an error in a change of 31%, against a bar of 22% and 143% for predicting no change", "least_change_taken_as_resolved": "37%"}, "dielectric constant κ": {"bar": "missed, with an error in a change of 23%, against a bar of 15% and 40% for predicting no change", "least_change_taken_as_resolved": "27%"}, "mean bond length": {"bar": "missed, with an error in a change of 2.7% among films, against a bar of 2% and 22% for predicting no change", "least_change_taken_as_resolved": "4%"}, "mean coordination number": {"bar": "missed, with an error in a change of 13% (15% among films), against a bar of 10% and 69% for predicting no change", "least_change_taken_as_resolved": "17%"}}, "failed": {"refractive index": "an error in a change of 76%, against a bar of 3.5% and 18% for predicting no change"}}, "doubts": ["Its gap in r²SCAN is under 0.25 eV on the spectrum's finer mesh, and defect levels often inflate such a cell's ε∞, which here is 6.0."], "atoms_in_the_cell": {"C": 30, "H": 28, "O": 7, "Si": 51}, "density_g_per_cm3": 2.116, "youngs_modulus_gpa": 93.825, "mean_coordination": 3.784, "mean_bond_length_angstrom": 1.952, "formation_energy_ev_per_atom": -0.116, "pressure_gpa": -2.092, "static_dielectric_constant": 8.841, "refractive_index": 2.322, "bulk_modulus_gpa": 51.568, "shear_modulus_gpa": 39.2, "electronic_dielectric_constant": 6.018, "hse06_gap_between_levels_at_gamma_ev": 0.549, "failures": [], "structure_from_the_learned_potential": {"cubic_cell_side_angstrom": 11.49, "positions_angstrom": {"C": [[8.148, 4.781, 3.499], [3.632, 4.384, 5.736], [10.966, 2.405, 4.175], [6.851, 8.156, 7.554], [2.546, 6.16, 1.625], [3.582, 7.795, 3.59], [1.005, 3.51, 6.731], [6.452, 3.232, 5.245], [10.682, 5.953, 8.455], [10.216, 1.74, 8.524], [8.752, 7.682, 3.89], [9.911, 8.361, 6.681], [6.123, 6.945, 2.19], [6.069, 0.022, 6.401], [7.238, 1.987, 7.863], [10.613, 5.738, 4.756], [2.194, 3.189, 2.659], [6.223, 9.28, 4.334], [9.443, 3.679, 6.48], [4.247, 8.961, 6.442], [7.242, 4.17, 0.914], [9.001, 10.758, 4.777], [8.152, 5.848, 6.505], [8.446, 4.19, 9.462], [8.499, 10.54, 8.59], [4.087, 2.377, 7.368], [5.774, 5.01, 8.322], [5.415, 6.549, 5.612], [4.917, 4.7, 3.007], [3.75, 11.068, 8.449]], "H": [[4.84, 9.679, 1.966], [0.311, 4.995, 2.335], [8.292, 9.81, 2.252], [0.049, 8.487, 8.916], [1.786, 10.44, 10.265], [8.496, 1.702, 10.671], [0.363, 3.631, 9.379], [2.981, 4.792, 10.75], [11.007, 10.814, 9.668], [3.358, 11.472, 5.779], [4.035, 8.56, 7.44], [7.436, 10.863, 11.198], [1.457, 8.85, 1.994], [10.063, 6.114, 1.91], [5.039, 11.038, 10.908], [8.991, 7.939, 9.095], [2.798, 8.567, 9.178], [0.032, 9.834, 5.006], [3.751, 10.543, 3.898], [10.6, 9.509, 2.785], [4.443, 2.054, 3.641], [4.76, 4.582, 0.068], [4.568, 6.253, 10.634], [9.117, 9.192, 11.04], [10.462, 2.986, 11.002], [1.345, 10.013, 7.907], [3.602, 1.792, 10.091], [8.804, 6.284, 11.354]], "O": [[1.637, 1.505, 8.625], [2.251, 1.678, 5.014], [1.178, 0.568, 2.776], [4.808, 2.462, 1.231], [5.973, 2.832, 10.237], [6.654, 0.56, 3.721], [10.851, 10.975, 7.102]], "Si": [[5.668, 3.452, 0.239], [9.422, 1.217, 4.865], [3.682, 7.464, 5.449], [7.332, 2.066, 3.923], [4.544, 9.409, 3.39], [1.928, 7.633, 2.702], [3.312, 1.352, 8.713], [9.012, 2.027, 7.069], [9.419, 2.646, 9.993], [1.276, 1.902, 3.721], [7.015, 10.899, 4.853], [5.853, 1.963, 6.583], [1.821, 5.184, 0.094], [10.344, 9.991, 5.895], [11.239, 7.571, 7.782], [6.819, 3.455, 8.949], [1.708, 4.975, 2.884], [2.346, 9.971, 8.974], [10.971, 3.88, 5.475], [10.501, 2.533, 2.294], [9.25, 5.004, 7.872], [1.167, 3.039, 1.066], [9.336, 6.982, 5.589], [8.559, 8.739, 7.914], [2.711, 2.86, 6.059], [6.967, 7.842, 3.433], [10.188, 11.355, 8.564], [1.681, 6.972, 6.497], [4.16, 4.291, 7.561], [0.295, 0.735, 1.29], [9.494, 6.028, 3.271], [0.421, 2.475, 8.171], [1.94, 4.997, 7.57], [5.902, 8.407, 5.974], [8.303, 3.328, 2.248], [6.192, 8.508, 9.315], [6.958, 0.109, 8.128], [5.115, 4.726, 4.85], [9.238, 9.482, 3.36], [0.822, 6.438, 4.469], [4.323, 6.434, 2.465], [6.518, 6.301, 7.107], [7.991, 9.814, 10.296], [5.853, 6.21, 9.914], [6.635, 5.213, 2.395], [4.085, 3.053, 2.623], [4.289, 10.789, 6.663], [8.011, 4.33, 5.381], [5.234, 10.678, 9.48], [0.552, 5.299, 9.427], [7.827, 5.248, 10.937]]}}, "structure_relaxed_by_dft": {"cubic_cell_side_angstrom": 11.49, "positions_angstrom": {"C": [[8.135, 4.801, 3.496], [3.628, 4.396, 5.699], [10.998, 2.417, 4.221], [6.858, 8.162, 7.561], [2.523, 6.144, 1.644], [3.563, 7.767, 3.616], [1.012, 3.531, 6.762], [6.45, 3.248, 5.234], [10.667, 5.963, 8.449], [10.218, 1.747, 8.524], [8.763, 7.69, 3.86], [9.922, 8.362, 6.673], [6.121, 6.976, 2.158], [6.057, 0.026, 6.387], [7.227, 1.994, 7.859], [10.596, 5.731, 4.771], [2.257, 3.137, 2.683], [6.223, 9.277, 4.311], [9.433, 3.685, 6.483], [4.252, 8.951, 6.435], [7.248, 4.181, 0.896], [8.999, 10.746, 4.784], [8.143, 5.866, 6.496], [8.444, 4.198, 9.455], [8.501, 10.555, 8.582], [4.101, 2.395, 7.365], [5.765, 5.03, 8.339], [5.424, 6.539, 5.619], [4.935, 4.706, 2.993], [3.736, 11.076, 8.424]], "H": [[4.803, 9.652, 1.972], [0.323, 4.641, 2.251], [8.275, 9.813, 2.234], [0.067, 8.502, 8.89], [1.735, 10.389, 10.188], [8.46, 1.682, 10.637], [0.308, 3.631, 9.465], [3.013, 4.775, 10.731], [11.024, 10.814, 9.648], [3.349, 11.475, 5.749], [4.095, 8.565, 7.454], [7.429, 10.894, 11.172], [1.412, 8.832, 2.029], [10.133, 6.069, 1.924], [5.01, 11.06, 10.888], [9.025, 7.981, 9.121], [2.805, 8.549, 9.103], [0.048, 9.837, 4.992], [3.723, 10.534, 3.919], [10.601, 9.555, 2.744], [4.517, 2.035, 3.665], [4.762, 4.575, 0.073], [4.549, 6.266, 10.659], [9.136, 9.224, 11.029], [10.409, 2.958, 11.033], [1.359, 9.969, 7.8], [3.609, 1.802, 10.093], [8.814, 6.3, 11.353]], "O": [[1.641, 1.535, 8.652], [2.252, 1.658, 5.06], [1.152, 0.573, 2.774], [4.842, 2.443, 1.235], [5.967, 2.837, 10.23], [6.655, 0.561, 3.703], [10.865, 10.994, 7.084]], "Si": [[5.674, 3.44, 0.234], [9.404, 1.198, 4.891], [3.701, 7.411, 5.476], [7.314, 2.066, 3.928], [4.511, 9.396, 3.405], [1.903, 7.614, 2.733], [3.319, 1.366, 8.707], [8.998, 2.046, 7.087], [9.392, 2.641, 9.984], [1.302, 1.886, 3.764], [6.997, 10.892, 4.85], [5.854, 1.974, 6.565], [1.864, 5.219, 0.077], [10.36, 9.985, 5.891], [11.255, 7.568, 7.764], [6.812, 3.466, 8.944], [1.757, 4.909, 2.908], [2.335, 9.955, 8.901], [10.975, 3.902, 5.519], [10.407, 2.494, 2.414], [9.238, 5.021, 7.863], [1.196, 3.147, 1.106], [9.32, 6.992, 5.583], [8.572, 8.741, 7.921], [2.72, 2.871, 6.074], [6.992, 7.892, 3.373], [10.194, 11.355, 8.554], [1.693, 6.924, 6.507], [4.152, 4.32, 7.551], [0.294, 0.89, 1.339], [9.5, 6.029, 3.27], [0.418, 2.479, 8.171], [1.941, 4.998, 7.692], [5.913, 8.398, 5.962], [8.248, 3.36, 2.255], [6.19, 8.527, 9.325], [6.949, 0.112, 8.12], [5.133, 4.727, 4.843], [9.241, 9.499, 3.333], [0.803, 6.385, 4.467], [4.331, 6.436, 2.479], [6.512, 6.31, 7.111], [7.991, 9.825, 10.295], [5.831, 6.225, 9.922], [6.629, 5.247, 2.377], [4.145, 3.03, 2.64], [4.28, 10.78, 6.634], [8.01, 4.345, 5.388], [5.216, 10.674, 9.469], [0.5, 5.28, 9.465], [7.841, 5.266, 10.923]]}}, "run_times": ["melt and quenches on learned NEPs in LAMMPS, and an anneal on PET-MAD-S 1.6, 6 runs (116 to 118 atoms): 2,998 to 3,150 s each on 4 vCPUs (Intel Xeon).", "r²SCAN+rVV10 relaxation in VASP, 6 runs (116 to 118 atoms): 594 to 1,678 s each on 16 vCPUs (AMD EPYC, Intel Xeon).", "r²SCAN response to a field in VASP, 4 runs (116 to 118 atoms): 863 to 2,378 s each on 16 vCPUs (AMD EPYC, Intel Xeon).", "r²SCAN+rVV10 force constants in VASP, 4 runs (116 to 118 atoms): 647 to 1,119 s each on 16 vCPUs (AMD EPYC).", "r²SCAN+rVV10 elastic constants in VASP, 6 runs (116 to 118 atoms): 1,112 to 2,458 s each on 16 vCPUs (AMD EPYC, Intel Xeon).", "HSE06 levels in VASP, 4 runs (116 to 118 atoms): 111 to 141 s each on 16 vCPUs (AMD EPYC).", "r²SCAN optical spectrum in VASP, 4 runs (116 to 118 atoms): 483 to 698 s each on 16 vCPUs (AMD EPYC, Intel Xeon).", "r²SCAN response to a field in VASP (again, by damped steps, as the Born charges had missed their sum rule), 2 runs (116 atoms): 5,163 to 6,001 s each on 16 vCPUs (AMD EPYC)."]}